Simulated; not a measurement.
{"formula": "TiMnAs", "space_group": "Pnma", "property": "relaxed structure and formation energy", "method": {"name": "r²SCAN", "program": "dft", "known_error": "On magnetic metals in our tests, it missed measured formation enthalpies by 0.08 eV per atom and volumes by 2% on average. Its competing phases and elements may have used any of our builds. Put on one zero, their energies agreed within 0.13 meV per atom in nine of ten, but about one magnetic run in fifty ended in another state."}, "notes": ["A learned potential took the relaxation's first steps, and DFT finished it. No distortion of lower symmetry was looked for, except any that an order of spins or orbitals brings, so the crystal may be unstable against one.", "The hull is built from a list of measured and predicted phases of these elements, in the same method. Most of those were relaxed by a learned potential and then loosely by DFT, which in a few left the potential's cell as it was.", "In our tests the cohesive energies of 22 transition metals missed by 0.4 eV per atom on average, and a compound carries its elements' errors in proportion.", "The states at the Fermi level are averaged over about 0.1 eV.", "r²SCAN can give a metal moments that are too large, or that the real one lacks, and can choose the wrong order."], "structure": {"cell": {"a": 6.366, "b": 3.603, "c": 7.636}, "sites": [["Ti", "4c", 0.0472, 0.25, 0.1789], ["Mn", "4c", 0.1352, 0.25, 0.5619], ["As", "4c", 0.2465, 0.25, 0.8692]], "relaxed_in": "r²SCAN", "before_relaxation": {"source": "a calculated one from the Open Quantum Materials Database", "space_group": "Pnma", "cell": {"a": 6.333, "b": 3.588, "c": 7.509}, "sites": [["Ti", "4c", 0.0418, 0.25, 0.1749], ["Mn", "4c", 0.1347, 0.25, 0.56], ["As", "4c", 0.2525, 0.25, 0.8677]]}}, "values": {"formation_energy_eV_per_atom": -0.76, "energy_above_hull_meV_per_atom": 0, "cohesive_energy_eV_per_atom": 4.35, "band_gap_eV": 0.0, "states_at_fermi_level_per_eV_per_atom": 0.26, "unenhanced_sommerfeld_coefficient_mJ_per_K2_per_mol_of_atoms": 0.61, "density_g_per_cm3": 6.74, "volume_Å3_per_atom": 14.6, "magnetic_order": "ferrimagnetic", "kind_of_order_is_decided_in_this_method": true, "net_moment_μB_per_formula_unit": 2.06, "dimensions_of_bonding": 3, "is_polar": false, "nearest_neighbours_Å": {"Mn–As": 2.45, "Ti–As": 2.62}, "neighbours": {"Ti": "5 As (2 at 2.62, 2 at 2.66 and 1 at 2.68 Å), 6 Mn at 2.85 to 3.20 Å and 4 Ti (2 at 3.33 and 2 at 3.36 Å)", "Mn": "4 As (3 at 2.45 and 1 at 2.53 Å), 2 Mn at 2.67 Å and 6 Ti at 2.85 to 3.20 Å [MnAs₄ tetrahedron, angles 95 to 119°]", "As": "4 Mn (3 at 2.45 and 1 at 2.53 Å) and 5 Ti (2 at 2.62, 2 at 2.66 and 1 at 2.68 Å)"}, "lowest_mixture_of_other_formulas": [{"formula": "TiAs", "space_group": "P6_3/mmc", "share_of_atoms": 0.667, "formation_energy_eV_per_atom": -1.06, "structure_is_from": "the Materials Project"}, {"formula": "Mn", "share_of_atoms": 0.333}], "energy_above_that_mixture_meV_per_atom": -54}, "notes_on_the_results": {"notes": ["Through its 5 As, Ti shares edges with 6 Ti and 6 Mn, and corners with 8 Ti (Ti–As–Ti 136 to 138°) and 8 Mn. Through its 4 As, Mn shares edges with 6 Ti and 2 Mn, and corners with 8 Ti and 8 Mn (Mn–As–Mn 95 to 132°).", "The formation energy is relative to ω-Ti (lower in r²SCAN than its usual form), antiferromagnetic δ-Mn (lower in r²SCAN than its usual form) and black As (not its usual form).", "Another structure of this formula, one from the Materials Project in space group P-62m, lies 25 meV per atom above the crystal.", "The relaxed crystal is itself among the listed phases, one built by analogy with a form of TiNiAs.", "It has no gap, as the valence and conduction bands overlap, by at least 0.46 eV."]}, "run_times": {"relaxation_and_ground_state": ["The learned potential PET-OMat, first guess at the structure, which DFT may not use (12 atoms): 12 s on 4 vCPUs (AMD EPYC).", "r²SCAN single point (12 atoms, 60 k-points, spin-polarised): 30 s on 4 vCPUs (AMD EPYC).", "r²SCAN single point (12 atoms, 270 k-points, spin-polarised, light settings): 25 s on 16 vCPUs (AMD EPYC).", "r²SCAN relaxation, 4 runs (12 atoms, spin-polarised, 6 steps): from 22 s (240 k-points) to 37 s (216 k-points) on 16 vCPUs (AMD EPYC), summing to 1.8 min.", "r²SCAN single point (12 atoms, 270 k-points, light settings): 12 s on 4 vCPUs (AMD EPYC).", "r²SCAN single point, 17 runs (spin-polarised): from 9 s (12 atoms, 270 k-points, light settings) to 34 s (12 atoms, 540 k-points) on 16 vCPUs (AMD EPYC), summing to 5.5 min.", "r²SCAN single point with band energies, 5 runs (12 atoms, 500 k-points, spin-polarised): from 20 s (bands at 50 k-points) to 33 s (bands at 346 k-points) on 16 vCPUs (AMD EPYC), summing to 2.3 min.", "Together these used 2.7 vCPU-hours."]}}